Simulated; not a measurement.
{"formula": "K6Br2Cl3F", "space_group": "C2/m", "property": "spin–orbit splittings at the band edges", "method": {"name": "r²SCAN with spin–orbit coupling", "program": "dft", "known_error": "In our tests on 11 semiconductors with no atom heavier than tellurium, r²SCAN's split-off energies were typically 5% under the measured ones (in Carrier and Wei, arXiv:cond-mat/0403409), while its gaps are usually too narrow, and its spin splittings have had only one test against measurement (Sakano et al., arXiv:1205.3005)."}, "notes": ["The bands, and so the gap, were made self-consistent with spin–orbit coupling, with no atom moved.", "The crystal has an inversion, which with time reversal keeps every level twofold, so no band's spins are split.", "The remaining notes are on the crystal's structure and ground state.", "The gap of a halide in r²SCAN+rVV10 is typically 25 to 35% too narrow, by our tests."], "values": {"r²SCAN_gap_without_the_coupling_eV": 5.3, "r²SCAN_gap_with_the_coupling_eV": 5.21, "valence_top_at": "Γ", "conduction_bottom_at": "Γ", "valence_spin_splitting_meV": 0, "valence_spin_splitting_coefficient_α_eV_Å": 0, "conduction_spin_splitting_meV": 0, "conduction_spin_splitting_coefficient_α_eV_Å": 0}, "structure": {"cell": {"a": 19.095, "b": 4.383, "c": 8.832, "beta": 103.25}, "sites": [["K", "4i", 0.1531, 0, 0.5683], ["K", "4i", 0.1636, 0, 0.094], ["K", "4i", 0.496, 0, 0.722], ["Br", "4i", 0.3353, 0, 0.1688], ["Cl", "2a", 0, 0, 0], ["Cl", "4i", 0.3307, 0, 0.66], ["F", "2c", 0, 0, 0.5]], "relaxed_in": "r²SCAN+rVV10", "starting_structure": "a calculated one from the Alexandria database"}, "ground_state": {"method": "r²SCAN+rVV10", "program": "dft", "energy_above_hull_meV_per_atom": 49, "magnetic_order": "none"}, "notes_on_the_results": {"notes": ["Without the coupling, neither edge is a threefold level that lies clear of the other bands, so no split-off energy is given."]}, "run_times": {"this_property": ["r²SCAN single point, 2 runs (12 atoms): 9 s (24 k-points) and 26 s (120 k-points) on 4 vCPUs (Intel Xeon).", "r²SCAN single point with band energies (12 atoms, 24 k-points, bands at 64 k-points): 12 s on 16 vCPUs (Intel Xeon).", "r²SCAN single point with band energies (12 atoms, 24 k-points, bands at 5 k-points): 11 s on 4 vCPUs (Intel Xeon).", "r²SCAN+SOC single point with band energies (12 atoms, 24 k-points, with a search for the band edges over many further k-points): 20 s on 16 vCPUs (Intel Xeon).", "Together these used 12 vCPU-minutes."]}}